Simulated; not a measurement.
{"step": "CH2NH2* → CH2* + NH2*", "face": "NiSi(111)", "about": "Part of a network of reactions for the thermal atomic layer deposition of NiSi on itself. The slab was cut from the crystal at rev-vdW-DF2's lattice (a = 5.156, b = 3.364, c = 5.600 Å), and is 8.2 Å thick, with its lowest 57% of atoms held and Ni and Si outermost. In rev-vdW-DF2 it had the lowest surface energy, by only 1 to 3%, of 39 endings of 9 low-index faces that aren't polar, each in its smallest cell, at chemical potentials midway between those of the film's equilibria with its two neighbouring solids. In rev-vdW-DF2's tests of this slab with Cl, CO and an adatom, a finer k-mesh than the energies' moved an energy of adsorption by up to 0.01 eV (0.8%), a wider cell (where the site was the same) by 0.009 eV (0.7%), and more held layers by 0.03 eV (2.3%), where the percentages are of those energies' mean size.", "method": "Plane-wave PAW DFT in our DFT code. rev-vdW-DF2 made the structures and vibrations, from starts that learned potentials proposed, and r²SCAN+rVV10, optB88-vdW and RPBE are single points on those structures. optB88-vdW is close kin to rev-vdW-DF2, so their agreement shows little, and RPBE has no dispersion, so it binds large fragments too weakly. A star marks what is adsorbed. Each fragment is alone in its cell on a clean face, where a film that grows is crowded and rough. Energies are electronic, with no zero-point energy unless they say so. The slab is Ni42Si48, with its lowest 51 atoms held, in a cell of 1.16 nm² by 25 Å, with a dipole correction. Its k-mesh is 2×2 shifted for structures and 3×3 shifted for energies, which are extrapolated from a Gaussian smearing of 0.2 eV. Each energy had a search for lower electronic states. rev-vdW-DF2's also tested for a magnet, and the other methods have spin only where it found one. Wavenumbers are with the slab held still, so by the reduced mass the stretch of a bond to one of its atoms is too low, by up to about half where that atom is much the lighter. Reactants and products are each at their lowest found, and apart, from runs that aren't among those timed here. Atoms count as bonded within 1.22 times the sum of their covalent radii plus 0.1 Å, and hollows of different stacking aren't told apart.", "search": "The learned potential PET-MAD began 18 scans and 40 guesses with the bonds half made, and refined the lowest, which it also tried at 24 other places. Another learned potential climbed from 32 copies of the lowest tops. DFT tried 2 of the lowest paths, and a lower one may exist. Moves between sites and conformers are taken to be faster than the step. One calculator jumped between all these structures, which is the likely cause of any warning on its trajectory's energy.", "known_errors": ["Against 15 barriers of small molecules on Ru, Rh, Ir and NiAl, derived from measurements (three are those of functionals that match molecular beams, one of them RPBE), the mean absolute error was 0.41 eV (46% of the mean size) in rev-vdW-DF2, 0.50 (55%) in r²SCAN+rVV10, 0.35 (39%) in optB88-vdW and 0.16 (18%) in RPBE. On average rev-vdW-DF2 put the 7 from the gas 0.56 eV (77%) too low, the 5 splittings on the surface 0.29 eV (31%) too low and the 3 recombinations 0.28 eV (22%) too high. In rev-vdW-DF2, 29 differences between them of over 0.2 eV (0.87 on average) were 58% off, and 86% had the right sign. So rev-vdW-DF2 missed our pass mark (0.2 eV and 25%, with differences under 50% off and 85% right in sign). RPBE met it. Trends between faces are barely tested. No measured case had a halogen, a precursor or a large ligand, or was on Mo or a silicide.", "A random 162 steps were searched again on PET-MAD alone, about three times as hard and from another seed. In rev-vdW-DF2 its top was over 0.1 eV lower (about 14% of a typical barrier) in 24, and that much higher in 11. Only 10 of the lower ones were converged saddles that lead to the products, and those were at most 0.5 eV lower.", "As a test of the program alone, VASP made r²SCAN+rVV10 single points on the same structures for 1099 steps of smaller fragments without spin. Its barriers differed from our DFT code's by a mean 0.004 eV (0.6% of their mean size), and by at most 0.03."], "outcome": "The top is a saddle that was converged on DFT's forces, with a negative curvature along its mode. DFT relaxations from its two sides gave the structures before and after it. Those could stop at 0.05 eV/Å, so either may be a shelf and no true minimum.", "top_above_the_reactants_eV": {"rev-vdW-DF2": 1.12, "r²SCAN+rVV10": 1.14, "optB88-vdW": 1.07, "RPBE": 1.12, "range": "0.07 eV, 6% of their mean size (0.07 eV without RPBE)"}, "reaction_energy_eV": {"rev-vdW-DF2": -0.67, "r²SCAN+rVV10": -0.86, "optB88-vdW": -0.72, "RPBE": -0.68, "range": "0.19 eV, 26% of their mean size (0.19 eV without RPBE)", "signs": "agree"}, "rates": {"about": "By transition-state theory, at kT/h over the highest in free energy of the top and the two sides, with no tunnelling, diffusion or count of equivalent paths. Where two fragments meet, a constant is per site, and is to be multiplied by both coverages. The adsorbate's atoms vibrate harmonically on a rigid slab, with imaginary modes and those under 50 cm⁻¹ raised to that, which understates the entropy of what is loosely bound.", "°C": [200, 300, 400], "forward": {"rev-vdW-DF2_zero_point_change_to_the_top_eV": -0.13, "rev-vdW-DF2_prefactor_over_the_top_at_300_°C_per_s": "1.4e+13", "log10_rate_constant_per_s": {"rev-vdW-DF2": [2.5, 4.5, 5.9], "r²SCAN+rVV10": [2.3, 4.3, 5.7], "optB88-vdW": [3.0, 4.9, 6.2], "RPBE": [2.5, 4.4, 5.8], "range": [0.7, 0.6, 0.5], "range_without_RPBE": [0.7, 0.6, 0.5]}}, "backward": {"rev-vdW-DF2_zero_point_change_to_the_top_eV": 0.01, "rev-vdW-DF2_prefactor_over_the_top_at_300_°C_per_s": "1.8e+12", "log10_rate_constant_per_s": {"rev-vdW-DF2": [-7.0, -3.6, -1.3], "r²SCAN+rVV10": [-9.2, -5.5, -2.8], "optB88-vdW": [-7.0, -3.6, -1.3], "RPBE": [-7.1, -3.7, -1.4], "range": [2.2, 1.9, 1.5], "range_without_RPBE": [2.2, 1.9, 1.5]}}}, "in_rev-vdW-DF2": {"apart": {"CH2NH2*": "C to 1 Si; N to 1 Si", "CH2*": "C to 2 Si", "NH2*": "N to 1 Si"}, "along_the_path": {"before": {"eV_against_the_top_on_the_structures_mesh": -0.91, "parting_C1–N4_Å": 1.51, "bonded": "C to 1 Si; N to 1 Si"}, "top": {"eV_against_the_top_on_the_structures_mesh": 0.0, "parting_C1–N4_Å": 2.15, "bonded": "C to 1 Si; N to 1 Si"}, "after": {"eV_against_the_top_on_the_structures_mesh": -1.13, "parting_C1–N4_Å": 3.29, "bonded": "C to 1 Ni and 1 Si; N to 1 Si"}}, "at_the_top": {"bonds_to_the_slab_Å": {"C1–Si(s)": [1.87], "N4–Si(s)": [1.82]}, "own_bonds_Å": {"C1–H2": 1.09, "C1–H3": 1.1, "N4–H5": 1.02, "N4–H6": 1.02}, "bader_charge_e": -1.11, "bader_charges_e": {"C1": -0.67, "H2": 0.05, "H3": 0.05, "N4": -1.3, "H5": 0.38, "H6": 0.38}, "work_function_eV": {"clean": 4.92, "with_it": 4.18}, "largest_move_of_a_slab_atom_Å": 0.16, "wavenumbers_cm-1": "438i 141 184 192 441 505 572 617 720 795 803 921 1318 1493 2987 3115 3351 3454", "structure_Å": "C1 0.00 0.00 1.37; H2 0.13 1.08 1.40; H3 -0.40 -0.40 2.31; N4 2.12 -0.08 1.68; H5 2.30 -0.94 2.20; H6 2.33 0.73 2.28; Si(s) -0.34 -1.00 -0.17; Si(s) 2.80 -0.04 0.00"}}, "run_times": ["a search for a fragment's poses with the learned potential PET-MAD (96 atoms): 238 s on 16 vCPUs (AMD EPYC).", "a search for a step's saddles with the learned potential PET-MAD (96 atoms): 952 s on 16 vCPUs (AMD EPYC).", "rev-vdW-DF2 search for a saddle and its ends in our DFT code, with the learned potential PET-MAD choosing the steps (96 atoms): 798 s on 16 vCPUs (AMD EPYC).", "rev-vdW-DF2 relaxation of a slab in our DFT code (90 atoms): 40 s on 16 vCPUs (AMD EPYC).", "rev-vdW-DF2 single point on a slab in our DFT code, with a search for lower electronic states, 3 runs (90 to 96 atoms): 27 to 379 s each on 16 vCPUs (AMD EPYC).", "r²SCAN+rVV10 single point on a slab in our DFT code, with a search for lower electronic states, 2 runs (90 to 96 atoms): 126 to 271 s each on 16 vCPUs (AMD EPYC).", "optB88-vdW single point on a slab in our DFT code, with a search for lower electronic states, 2 runs (90 to 96 atoms): 44 to 90 s each on 16 vCPUs (AMD EPYC).", "RPBE single point on a slab in our DFT code, with a search for lower electronic states, 2 runs (90 to 96 atoms): 29 to 73 s each on 16 vCPUs (AMD EPYC).", "searches for saddles and their ends with a learned potential, and not DFT (96 atoms): 10 s on one shared H100.", "rev-vdW-DF2 force constants of an adsorbate by finite differences in our DFT code (96 atoms): 851 s on 16 vCPUs (AMD EPYC)."]}